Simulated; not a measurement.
{"formula": "Na2PtO3", "space_group": "C2/c", "property": "Seebeck coefficient against doping and temperature", "of": {"carriers": "electrons"}, "method": {"name": "Boltzmann equation at a constant relaxation time, on HSE06's bands with spin–orbit coupling, as our own script fitted them to its levels and r²SCAN's", "program": "The DFT code and BoltzTraP2 26.3.1", "known_error": "In our only tests with gaps over 1 eV in r²SCAN, on three oxides and TiCoSb, whose gaps reach 2.2 eV, it fell short of all 14 measured coefficients, typically by a third. Our checks add no k-points between the lines that a note describes, so a value can occasionally be off by several times what they show, above all where many bands cross near an edge, as in a supercell."}, "notes": ["Each mass is that of one parabolic band with as many electrons and the same conductivity or Seebeck coefficient.", "The values without an axis are for grains of all orientations side by side. In so low a symmetry the axes are the conductivity's principal ones, which are found anew at each doping and temperature.", "While one sign of carrier conducts, the coefficient depends on how the relaxation time changes with energy, and not on its length. The second set of values has scattering in proportion to the density of states, which in doped crystals missed measurements by more, nearly always falling short, and sometimes had the wrong sign.", "The highest power factor is sought among the dopings of 10¹⁷ to 10²¹ per cm³ that give the coefficient the carriers' own sign, and leave the Fermi level within 0.5 eV of the gap.", "Doping only moves the Fermi level in the static crystal's bands, which is crude at 10²¹ per cm³. Phonon drag and polarons are left out, and whether the crystal can be so doped or so heated isn't calculated.", "The remaining notes are on the crystal's structure and ground state.", "A real form can lie above another if it is made at high pressure or temperature. DFT can also misrank two forms, as r²SCAN puts rutile above anatase, and hcp Co above bcc.", "In our tests on compounds of Rh, Ir, Pd, Pt or Au with oxygen or a halogen, the gap in r²SCAN was typically 30 to 50% narrower than HSE06's, which may itself be too wide."], "values": {"net_doping_per_cm3": [1e+18, 1e+19, 1e+20, 1e+21], "seebeck_coefficient_microvolt_per_K": {"300 K": [-619, -421, -230, -84], "600 K": [-712, -514, -318, -137], "900 K": [-758, -560, -362, -171]}, "seebeck_coefficient_with_scattering_by_density_of_states_microvolt_per_K": {"300 K": [-562, -364, -173, -44], "600 K": [-653, -455, -260, -91], "900 K": [-706, -507, -310, -125]}, "seebeck_coefficient_by_axis_microvolt_per_K": {"best conducting": {"300 K": [-626, -429, -239, -92], "600 K": [-720, -522, -326, -140], "900 K": [-761, -563, -365, -170]}, "second": {"300 K": [-603, -405, -236, -94], "600 K": [-728, -529, -334, -155], "900 K": [-777, -578, -381, -190]}, "third": {"300 K": [-625, -427, -210, -49], "600 K": [-676, -478, -281, -95], "900 K": [-720, -521, -324, -132]}}, "conductivity_over_relaxation_time_1e18_per_ohm_m_s": {"300 K": [0.016, 0.16, 1.5, 12], "600 K": [0.013, 0.13, 1.2, 11], "900 K": [0.01, 0.1, 1.0, 9.0]}, "conductivity_over_relaxation_time_by_axis_1e18_per_ohm_m_s": {"best conducting": {"300 K": [0.021, 0.2, 2.0, 18], "600 K": [0.018, 0.18, 1.8, 16], "900 K": [0.015, 0.15, 1.5, 13]}, "second": {"300 K": [0.014, 0.13, 1.3, 11], "600 K": [0.012, 0.12, 1.1, 11], "900 K": [0.01, 0.1, 1.0, 9.5]}, "third": {"300 K": [0.013, 0.13, 1.3, 7.6], "600 K": [0.0087, 0.087, 0.84, 5.8], "900 K": [0.0059, 0.059, 0.58, 4.4]}}, "fermi_level_above_the_conduction_band_bottom_eV": {"300 K": [-0.12, -0.06, 0.0, 0.11], "600 K": [-0.31, -0.19, -0.06, 0.09], "900 K": [-0.52, -0.34, -0.16, 0.05]}, "conductivity_mass_in_electron_masses": {"300 K": [1.8, 1.8, 1.8, 2.3], "600 K": [2.2, 2.2, 2.3, 2.6], "900 K": [2.7, 2.7, 2.8, 3.1]}, "seebeck_mass_in_electron_masses": {"300 K": [2.6, 2.6, 2.7, 2.9], "600 K": [2.7, 2.7, 2.7, 2.7], "900 K": [2.6, 2.6, 2.6, 2.5]}, "highest_power_factor_over_relaxation_time_1e10_W_per_m_K2_s": {"300 K": 9.9, "600 K": 21, "900 K": 26}, "doping_at_that_power_factor_per_cm3": {"300 K": 4e+20, "600 K": 7e+20, "900 K": 9e+20}, "seebeck_coefficient_at_that_power_factor_microvolt_per_K": {"300 K": -133, "600 K": -168, "900 K": -180}, "gap_of_these_bands_eV": 3.22}, "structure": {"cell": {"a": 5.432, "b": 9.411, "c": 10.655, "beta": 99.92}, "sites": [["Na", "4c", 0.25, 0.25, 0], ["Na", "4e", 0, 0.5848, 0.25], ["Na", "8f", 0.239, 0.4202, 0.4999], ["Pt", "4e", 0, 0.2506, 0.25], ["Pt", "4e", 0, 0.9176, 0.25], ["O", "8f", 0.1037, 0.0843, 0.1454], ["O", "8f", 0.1451, 0.2354, 0.6453], ["O", "8f", 0.1449, 0.4043, 0.1455]], "relaxed_in": "r²SCAN", "starting_structure": "a measured one from the Crystallography Open Database"}, "ground_state": {"method": "r²SCAN", "program": "dft", "energy_above_hull_meV_per_atom": 6, "magnetic_order": "none"}, "notes_on_the_results": {"notes": ["The bands are r²SCAN's, corrected by a fit to HSE06's own levels at 38 k-points. Near the edges the fit misses a point that is left out of it by about 4 meV, on average.", "The bands have a gap of 3.22 eV, against a gap of 1.89 eV in r²SCAN with spin–orbit coupling.", "Within 0.3 eV of their bottom, the conduction bands have minima at a point near k = (0.63, 0.01, −0.31) (2 valleys). Here k is in the reciprocal axes of the conventional cell. Valleys with a barrier of under 15 meV between them count as one. Where two bands cross, the interpolation can make the crossing look like a valley.", "The sums count the calculated bands' states within 1.2 eV of the band edges, with BoltzTraP2's limit on the Fermi function's argument (fd._FD_XMAX) set to 60. For the second set, our script finds the mean squared velocity at each energy in bins of 0.005 meV, on up to eight randomly shifted k-meshes.", "BoltzTraP2 interpolated the bands from 515 k-points that symmetry leaves distinct, and misses further points near the edges by about 1 meV. The crystal's lattice planes lie up to 10.5 Å apart, so each k-point near a band edge was put on a line of 12 across the zone, at right angles to those planes. As a check, the sums were repeated with lines of half as many, and with a Fourier series that is smoother from one line to the next, each time with other random shifts. That changes the given tables of Seebeck coefficients and conductivities by 5% or less, with a coefficient's size taken as at least 86 μV/K and at most 500.", "The remaining notes are on the crystal's structure and ground state.", "The crystal lies 6 meV per atom above another structure of this formula, a measured one (COD 1539411) in space group Fddd."]}, "run_times": {"this_property": ["r²SCAN+SOC single point with band energies, 6 runs (24 atoms, 40 k-points): from 24 s (bands at 47 k-points) to 68 s (bands at 66 k-points) on 16 vCPUs (Intel Xeon), summing to 4.2 min.", "Gaussian-process model of a hybrid's correction to the bands, 3 runs: 1 to 3 s each on 4 vCPUs, summing to 6 s.", "HSE06+SOC single point with band energies, 5 runs (24 atoms, 18 k-points, bands at 6 k-points, light settings): 96 s to 2.5 min each on 32 vCPUs (Intel Xeon), summing to 9.8 min.", "r²SCAN+SOC single point with band energies, 4 runs (24 atoms, 40 k-points): from 74 s to 2.3 min (both of those: bands at 71 k-points) on 16 vCPUs (Intel Xeon), summing to 6.3 min.", "BoltzTraP2, band interpolation and Boltzmann transport, 3 runs (24 atoms, 17 bands): from 37 s (515 irreducible k-points) to 43 s (260 irreducible k-points) on 4 vCPUs (Intel Xeon), summing to 2.0 min.", "BoltzTraP2, band interpolation and search for valleys (24 atoms, 17 bands, 236 irreducible k-points): 4 s on 4 vCPUs (Intel Xeon).", "Together these used 8.2 vCPU-hours."]}}